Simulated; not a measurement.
{"formula": "Sr2CuFeO3S", "space_group": "P4/nmm", "property": "lattice thermal conductivity", "of": {"temperature_K": 300}, "method": {"name": "the phonons' Boltzmann equation with three-phonon, four-phonon and isotope scattering but none by spins, and wave-like tunnelling between branches, on forces from r²SCAN", "program": "The DFT code, phono3py 4.13 and FourPhonon 1.3, with our own scripts for the force constants", "known_error": "In our test of r²SCAN near 300 K on 7 crystals with such strongly damped phonons, it was typically a factor of 1.4 from the measured value, and mostly too low. None of those was a metal or a magnet, or held hydrogen."}, "notes": ["The crystal is taken as perfectly ordered, and any mixing of its elements on one kind of site, as in a solid solution, would usually lower the conductivity, and greatly if their masses differ widely.", "The conductivity is a mean over directions, for the perfect lattice as it is at 0 K, whether or not that survives to this temperature.", "The force constants were fitted to the forces in 34 randomly displaced supercells, with Born charges found by perturbation theory with PBEsol+U, on the crystal as relaxed in that, with a U of 3.5 eV on Fe.", "The strongest bonds set the cubic forces' share, which says little of a loosely held atom.", "The carriers' medians are weighted by the heat that each mode carries, and that of the free path needn't be the product of the other two. These medians follow whichever modes still carry the heat, so more scattering can raise them.", "The carriers' speed along a direction is only its part that way, and the figures that name no direction are of the mean.", "Branches are counted from the lowest at each wavevector.", "The phonons' mesh has 507 wavevectors, and a listed mode's share of the heat is that of all its equivalent wavevectors together. The modes nearest Γ also stand for the longer waves that the mesh misses, so their shares, and those of the lowest frequencies, depend on the mesh. The four-phonon rates are sampled at random, so the lifetime and share of a mode that is scattered mostly that way can be far off.", "Tunnelling between branches is in the conductivity, and is left out of the shares of the heat and of the medians.", "The grains' walls are taken to scatter every phonon. The values by axis within one grain have the bulk crystal's tunnelling.", "An element's sites are numbered in the order in which the structure lists them.", "The heat capacity and the diffusivity too are the vibrations' alone.", "Wavevectors q are in the reciprocal axes of the conventional cell.", "The remaining notes are on the crystal's structure and ground state.", "r²SCAN can choose the wrong magnetic order, or give one to a crystal that really has none."], "caution": "Some of these results are doubtful; see the notes after them.", "values": {"conductivity_W_per_m_K": 2.5, "conductivity_by_axis_W_per_m_K": {"a": 3.0, "b": 3.0, "c": 1.4}, "isotopically_pure_conductivity_W_per_m_K": 2.5, "conductivity_in_100_nm_grains_W_per_m_K": 2.0, "conductivity_by_axis_within_one_100_nm_grain_W_per_m_K": {"a": 2.6, "b": 2.6, "c": 0.89}, "frequency_below_which_heat_is_carried_in_100_nm_grains_cm-1": {"50%": 114, "90%": 416}, "percent_of_heat_by_the_lowest_three_branches_in_100_nm_grains": 33, "lattice_thermal_diffusivity_mm2_per_s": 1.0, "isochoric_heat_capacity_MJ_per_m3_K": 2.44, "heat_carriers": {"median_free_path_nm": 5.1, "median_speed_km_per_s": 2.6, "median_lifetime_ps": 2.6, "percent_of_heat_capacity_that_carries_half_the_heat": 2.0}, "heat_carriers_along_the_best_direction": {"median_speed_km_per_s": 1.9, "median_lifetime_ps": 2.0, "percent_of_heat_capacity_that_carries_half_the_heat": 2.4}, "heat_carriers_along_the_worst_direction": {"median_speed_km_per_s": 3.1, "median_lifetime_ps": 24, "percent_of_heat_capacity_that_carries_half_the_heat": 0.04}, "frequency_below_which_heat_is_carried_cm-1": {"50%": 74, "90%": 376}, "percent_of_heat_by_frequency_cm-1": {"0 to 50": 40, "50 to 100": 15, "100 to 150": 12, "150 to 200": 4, "200 to 250": 4, "250 to 300": 6, "300 to 350": 5, "350 to 400": 4, "400 to 450": 3, "450 to 500": 4, "over 500": 2}, "percent_of_heat_by_branch": {"1": 14, "2": 17, "3": 13, "4": 2, "5": 4, "6": 1, "7 to 48": 48}, "modes_that_carry_the_most_heat": [{"branch": 3, "at": "q = (0, 0, 1/3)", "equivalent_wavevectors": 2, "frequency_cm-1": 36, "speed_km_per_s": 4.9, "lifetime_ps": 34, "percent_of_heat": 5.3}, {"branch": 3, "at": "q = (1/13, 0, 0)", "equivalent_wavevectors": 4, "frequency_cm-1": 38, "speed_km_per_s": 5.4, "lifetime_ps": 13, "percent_of_heat": 4.3}, {"branch": 1, "at": "q = (1/13, 0, 1/3)", "equivalent_wavevectors": 8, "frequency_cm-1": 29, "speed_km_per_s": 2.6, "lifetime_ps": 26, "percent_of_heat": 3.8}, {"branch": 2, "at": "q = (1/13, 0, 0)", "equivalent_wavevectors": 4, "frequency_cm-1": 24, "speed_km_per_s": 3.3, "lifetime_ps": 26, "percent_of_heat": 3.3}, {"branch": 1, "at": "q = (1/13, 0, 0)", "equivalent_wavevectors": 4, "frequency_cm-1": 22, "speed_km_per_s": 3.3, "lifetime_ps": 26, "percent_of_heat": 3.3}, {"branch": 2, "at": "q = (1/13, 0, 1/3)", "equivalent_wavevectors": 8, "frequency_cm-1": 32, "speed_km_per_s": 3.0, "lifetime_ps": 14, "percent_of_heat": 2.7}, {"branch": 5, "at": "q = (1/13, 0, 1/3)", "equivalent_wavevectors": 8, "frequency_cm-1": 53, "speed_km_per_s": 4.7, "lifetime_ps": 4.7, "percent_of_heat": 2.2}, {"branch": 2, "at": "q = (1/13, 1/13, 1/3)", "equivalent_wavevectors": 8, "frequency_cm-1": 35, "speed_km_per_s": 2.8, "lifetime_ps": 14, "percent_of_heat": 1.9}], "heat_capacity_weighted_anharmonic_linewidth_percent_of_frequency": 6.3, "that_linewidth_without_four_phonon_scattering_percent": 3.4, "cubic_forces_at_classical_thermal_displacements_percent_of_harmonic": 17, "four_phonon_percent_of_heat_carrying_phonons_scattering": 17, "tunnelling_percent_of_conductivity": 13}, "structure": {"origin_choice": 2, "cell": {"a": 3.883, "c": 15.69}, "sites": [["Sr", "2c", 0.25, 0.25, 0.1842], ["Sr", "2c", 0.25, 0.25, 0.4118], ["Cu", "2a", 0.75, 0.25, 0], ["Fe", "2c", 0.25, 0.25, 0.6897], ["O", "2c", 0.25, 0.25, 0.5687], ["O", "4f", 0.75, 0.25, 0.2884], ["S", "2c", 0.25, 0.25, 0.9102]], "relaxed_in": "r²SCAN", "starting_structure": "a calculated one from the Materials Project"}, "ground_state": {"method": "r²SCAN", "program": "dft", "energy_above_hull_meV_per_atom": 0, "magnetic_order": "antiferromagnetic"}, "notes_on_the_results": {"notes": ["The forces are those of the antiferromagnetic state that was calculated, at 0 K. Its spins then have less symmetry than the crystal, so the fit averages the force constants over their domains, and misses the harmonic forces by 0.8%. Heat that the spins carry is left out, and so is their scattering of phonons. That scattering would lower the lattice's part, above all where the spins are disordered. In our test at 300 K, MnF₂, MnO and MnTe, and NiO and Fe₂O₃ with a U, came out at 0.7 to 1.4 times their measured conductivities, but Cr₂O₃ at 3.4 times.", "The conductivity would be 28% higher without four-phonon scattering, and 1% lower in the relaxation-time approximation.", "Our own correction for the longest sound waves, which phono3py's mesh samples poorly, gives 12% of the conductivity.", "Tunnelling isn't calculated again for the mean values without four-phonon scattering, with one isotope of each element and in grains, but is held at 0.33 W/(m K).", "By the fitted force constants, the lowest optical mode at Γ is 59 cm⁻¹, moving the atoms mostly perpendicular to c, with 66% of its kinetic energy on Cu and 20% on Sr (20% on Sr2); and the lowest mode of the waves that double the cell, at Z, is 33 cm⁻¹, moving the atoms mostly perpendicular to c, with 60% of its kinetic energy on Sr (39% on Sr2 and 21% on Sr1), 20% on Fe and 17% on O (10% on O2). Under 40 cm⁻¹ the fit can be off by tens of cm⁻¹, and can hide a weak instability.", "At 300 K its phonons are strongly damped. Heat then also shifts their frequencies, which is left out, and can change the value by a third or more.", "A separate calculation of its harmonic spectrum, by frozen waves, found no imaginary mode at its own wavevectors.", "The remaining notes are on the crystal's structure and ground state.", "Without a U, the gap in r²SCAN of a compound with moments on an open d shell can be several times too narrow."]}, "run_times": {"this_property": ["Drawing of randomly displaced supercells: 1 s on 4 vCPUs (AMD EPYC).", "r²SCAN single point, 38 runs (spin-polarised): from 69 s (96 atoms, 6 k-points) to 4.1 min (160 atoms, 2×2×2 k-mesh) on 16 vCPUs, summing to 78 min.", "PBEsol+U single point (32 atoms, 18 k-points, spin-polarised): 28 s on 4 vCPUs (AMD EPYC).", "PBEsol+U single point (32 atoms, 100 k-points, spin-polarised): 29 s on 16 vCPUs (AMD EPYC).", "PBEsol+U relaxation (32 atoms, 36 k-points, spin-polarised, 6 steps): 37 s on 16 vCPUs (AMD EPYC).", "PBEsol+U single point with band energies, 2 runs (32 atoms, 100 k-points, spin-polarised): 36 s (bands at 8 k-points) and 46 s (bands at 38 k-points) on 16 vCPUs (AMD EPYC).", "PBEsol+U DFPT permittivity and Born charges with their ground state (32 atoms, 50 k-points, 144-point k-mesh for the field's response in a reduced basis, spin-polarised): 16 min on 32 vCPUs (AMD EPYC).", "phono3py and FourPhonon, phonon Boltzmann transport with three-phonon scattering and randomly sampled four-phonon processes, after a fit of force constants to given forces (16 atoms, 507 three-phonon q-points): 4.0 min on 16 vCPUs (AMD EPYC).", "Together these used 31 vCPU-hours."]}}